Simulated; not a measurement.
{"film": "hydrogenated amorphous silicon carbide (SiC:H) with 42% H", "guest": "Mg", "method": "Plane-wave PAW DFT in our DFT code, at Γ, in fixed periodic cells with one added atom of the guest. Many starts were proposed by a learned potential, and r²SCAN found every structure here, with a cutoff of 330 eV, coarse grids and a held total spin. Energies are single points at those structures, with a free spin and the program's search for lower electronic states, in r²SCAN, r²SCAN+rVV10 and PBEsol at 570 eV, and in HSE06 and DD-PBE0 at 510 eV. (The cutoffs are smooth, and the program's warnings quote their upper ends, 10% higher.) Another method may prefer another site, spin or path than r²SCAN's. DD-PBE0 is PBE0 with 1/ε∞ of exact exchange, here 0.24. A full shell with a wide gap was tested for a magnetic state only in r²SCAN. There is no spin–orbit coupling, and no thermal or zero-point term. A cell's highest filled and lowest empty Kohn–Sham levels are given where they lie at the guest, shifted for its images, which can put them outside the gap.", "cells": "The film is modelled by 5 periodic cells, with no surface, which were chosen from 12 for a low energy and a wide gap. Each was built from chosen groups, with no dangling bond, by Wooten, Winer and Weaire's bond switching on our own rough springs, at a chosen 1.95 g/cm³, so its chemistry is assumed, and a deposited film has more defects. The learned potential PET-MAD-S 1.6 then relaxed each, with or without a brief anneal, and kept whichever of 70 or more local disturbances lowered it, and r²SCAN+rVV10 relaxed it to zero stress. This record uses 3 of them.", "check_against_measurements": "We found no measured energy of solution or charge level to check these against. Ten ions' bonds in silica, two silicate glasses and As₂Se₃ were a mean of 3.7% from those in X-ray absorption, and mostly too long, which missed our mark of 3%. The measured ions have compensating charges nearby, which these lack, and six are in a glass of another composition.", "known_errors": "Cells scatter by a median 0.14 eV, and in 10 trials another seed's first search moved the stablest energy by a mean of 0.15 eV (each about 6% of a typical one), and at worst by 0.65 eV. In cells four times as large, 9 energies at charge +1 moved by a mean of 0.02 eV (about 1%), 16 at +2 by 0.10 eV (2%), and 10 at higher charges by 0.25 eV (5%), and at worst by 0.53 eV. About a tenth of charged sites have a potential that is centred away from the guest, and can be further off. VASP's r²SCAN, at the same structures, differed from 21 energies of solution by a mean of 0.04 eV (1.5%). A search twice as hard found a site over 0.1 eV lower for 16 of 81 charges, and ended that much higher for 3. Real films have rarer and deeper sites, and other defects, than a few small cells do, and their density may differ.", "film_alone": {"atoms_in_a_cell": {"Si": 40, "C": 44, "H": 60}, "density_g_per_cm3": 1.98, "r²SCAN_permittivity_at_Γ_as_a_median_of_three_cells": {"static": 5.76, "optical": 4.25}, "gap_at_Γ_eV": {"r²SCAN": 3.09, "r²SCAN+rVV10": 3.06, "PBEsol": 2.67, "HSE06": 3.7, "DD-PBE0": 4.37}}, "definitions": "An energy of solution is that of moving one atom from its own crystal (hcp Mg, relaxed in each semilocal method on a dense mesh), or from the vacuum, to the lowest site found in a cell. Any electrons go to or from the middle of that method's gap. A real contact sets another Fermi level, and each eV higher adds the charge × 1 eV, so a negative energy needn't mean that the metal dissolves. A charge is the whole cell's, and needn't be the guest's oxidation state. Its images are corrected by Kumagai and Oba's scheme. Charges from 0 to +2 were tried. A learned potential relaxed over 100 starts in a cell, in its voids and its bonds, and at each charge r²SCAN relaxed the lowest few and some others. The guest replaces no atom, so a slow reaction with the film could end lower. A charge has values only if r²SCAN leaves no loose electron, hole or spin in the film in at least half of the cells, though the film's own bonds may take up or give a pair of electrons. A level under 0 or over the gap lies in a band. Two of the film's atoms count as bonded up to 0.33 Å over their covalent radii's sum, unless both are Si, Ge, B or P and they share two or more N, O or C neighbours. A bond is listed as broken or made only if their distance also changes by over 0.5 Å, and a metal's contacts with metals, Si or Ge aren't listed.", "stablest_charge_at_mid-gap": {"r²SCAN": "0", "r²SCAN+rVV10": "0", "PBEsol": "0", "HSE06": "0", "DD-PBE0": "0"}, "its_mean_energy_of_solution_eV": {"from_its_crystal": {"r²SCAN": 0.91, "r²SCAN+rVV10": 0.79, "PBEsol": 1.01}, "from_the_free_atom": {"r²SCAN": -0.8, "r²SCAN+rVV10": -1.03, "PBEsol": -0.7, "HSE06": -0.41, "DD-PBE0": -0.41}}, "mean_charge_levels_over_the_valence_edge_eV": {"r²SCAN": {"+2/0": 0.57}, "r²SCAN+rVV10": {"+2/0": 0.56}, "PBEsol": {"+2/0": 0.55}, "HSE06": {"+2/0": 0.99}, "DD-PBE0": {"+2/0": 1.32}}, "methods_agree_on": {"the_stablest_charge": true, "the_sign_from_its_crystal": true, "the_sign_from_the_free_atom": true}, "by_charge": {"0": {"mean_from_its_crystal_eV": {"r²SCAN": 0.91, "r²SCAN+rVV10": 0.79, "PBEsol": 1.01}, "mean_from_the_free_atom_eV": {"r²SCAN": -0.8, "r²SCAN+rVV10": -1.03, "PBEsol": -0.7, "HSE06": -0.41, "DD-PBE0": -0.41}, "r²SCAN_lowest_sites": {"cell 1": {"from_its_crystal_eV": 1.03, "film's_bonds_changed": {"broken": {"C–H": 1}}, "neighbours_Å": "H 1.73, H 2.15, C 2.17, C 2.76", "cell's_moment_μB": 0, "atoms_within_3.6_Å_of_the_guest_xyz": "H 1.34 -0.42 1.01; H 1.69 0.67 -1.14; C -1.01 0.41 -1.88; H -0.24 2.36 0.19; C -1.74 -2.14 -0.03; H 0.93 -2.37 -1.11; Si -1.85 -1.23 -1.82; H 1.29 2.34 1.04; C 0.78 2.78 0.18; C -1.27 -0.56 2.70; Si 1.65 2.13 -1.46; Si -2.44 -1.26 1.46; H -1.49 2.08 2.09; Si 0.21 0.76 -3.22; H 2.34 -1.48 -2.04; H 1.39 -2.60 1.81; Si -0.43 -3.50 0.53; Si -1.06 1.21 3.21; H -3.39 0.93 0.78"}, "cell 2": {"film's_bonds_changed": {"broken": {"Si–C": 2}, "made": {"Si–Si": 1}}, "neighbours_Å": "H 1.82, H 2.00, H 2.06, C 2.07, C 2.56, Si 2.73", "cell's_moment_μB": 0, "atoms_within_3.6_Å_of_the_guest_xyz": "H -0.01 1.64 0.80; H -0.07 -1.79 -0.91; H -1.43 -0.58 1.37; C 0.30 0.66 -1.94; C 0.24 -2.16 0.09; Si 1.44 1.62 1.32; C 2.30 0.05 1.13; H -1.71 1.81 -0.62; Si 2.23 -1.55 0.32; Si -1.27 -2.09 1.29; Si -0.89 2.09 -1.86; H 0.10 -0.80 3.06; H -2.00 -1.77 -1.78; H -1.28 0.30 2.94; Si -0.30 -0.56 -3.16; Si 1.99 1.11 -2.52; C -0.43 0.02 3.56"}, "cell 3": {"from_its_crystal_eV": 0.98, "film's_bonds_changed": {"broken": {"C–H": 1}}, "neighbours_Å": "H 1.73, H 1.99, C 2.20", "cell's_moment_μB": 0, "atoms_within_3.6_Å_of_the_guest_xyz": "H -0.24 1.51 -0.81; H -1.92 -0.50 -0.06; C 0.86 -1.46 1.41; H 1.66 1.61 0.54; Si 1.31 -2.50 -0.03; C 2.59 1.03 0.60; H -1.11 -2.76 -0.37; C 2.44 -1.41 -1.10; Si 2.42 -0.52 1.76; H -0.97 -0.40 3.00; C -0.23 -3.07 -0.93; H -1.06 -1.26 -2.80; Si -3.26 0.21 0.09; Si -0.41 -1.77 2.74; H -2.24 2.36 0.57; H 0.68 0.48 -3.22; Si 3.24 0.31 -1.01"}}}, "+1": {"mean_from_its_crystal_eV": {"r²SCAN": 2.06, "r²SCAN+rVV10": 1.9, "PBEsol": 1.94}, "mean_from_the_free_atom_eV": {"r²SCAN": 0.35, "r²SCAN+rVV10": 0.08, "PBEsol": 0.22, "HSE06": 0.65, "DD-PBE0": 0.65}, "r²SCAN_lowest_sites": {"cell 1": {"from_its_crystal_eV": 2.14, "charge_correction_in_that_eV": 0.28, "film's_bonds_changed": "none", "neighbours_Å": "C 2.34, C 2.46, Si 2.87", "cell's_moment_μB": 1.0, "guest's_Hirshfeld_moment_μB": 0.48, "atoms_within_3.6_Å_of_the_guest_xyz": "C -1.39 0.21 1.87; C -1.89 -1.35 -0.80; H -0.86 1.63 -1.80; H 1.32 -1.93 1.06; H 0.75 -1.60 -1.92; C 0.31 -2.25 1.36; H 1.44 1.41 -1.90; Si -2.65 -0.49 0.69; Si -0.59 -2.79 -0.28; Si -0.19 -0.97 2.73; H -0.29 3.05 -0.51; C 0.46 -2.65 -1.78; C -1.20 1.22 -2.76; Si -2.01 -0.46 -2.59; Si -1.22 2.00 2.40; H 1.20 2.20 2.30; H 1.27 3.17 0.23; H -1.67 2.85 1.27"}, "cell 2": {"from_its_crystal_eV": 1.89, "charge_correction_in_that_eV": 0.31, "film's_bonds_changed": {"broken": {"Si–Si": 1, "C–H": 1}, "made": {"Si–H": 1}}, "neighbours_Å": "H 1.91, H 1.96, H 2.14, C 2.16", "cell's_moment_μB": 1.0, "guest's_Hirshfeld_moment_μB": 0.01, "atoms_within_3.6_Å_of_the_guest_xyz": "H 0.89 0.81 -1.48; H 0.97 -1.52 0.77; H -1.43 -0.71 -1.42; C -1.65 1.39 0.15; H 2.42 0.46 0.08; Si -2.35 0.55 -1.27; H -1.71 -0.86 2.10; H -0.97 -2.66 -0.42; H -0.66 0.40 2.78; H 1.55 -0.69 2.36; H 0.43 2.38 1.89; Si -0.82 2.97 -0.19; H 1.54 2.67 0.57; C -1.70 0.07 2.70; H -0.24 2.83 -1.55; C 0.62 3.04 1.04; Si 1.27 -3.06 0.62; Si 1.84 1.13 -2.63; Si -2.61 1.41 1.71; H -2.05 1.23 -2.55; C -0.51 -3.47 0.16"}, "cell 3": {"from_its_crystal_eV": 2.13, "charge_correction_in_that_eV": 0.28, "film's_bonds_changed": "none", "neighbours_Å": "H 2.04, H 2.07, C 2.47", "cell's_moment_μB": 1.0, "guest's_Hirshfeld_moment_μB": 0.45, "atoms_within_3.6_Å_of_the_guest_xyz": "H 0.51 0.75 -1.83; H -1.22 -1.01 -1.34; H -2.05 -0.16 1.26; H 0.08 -0.45 2.42; C 2.19 -1.10 0.36; C -0.43 -2.75 0.56; Si -0.79 -2.48 -1.24; Si 1.14 -2.25 1.46; H 1.34 1.72 2.02; H -1.31 -2.45 1.11; Si 3.04 0.61 0.49; Si 1.57 1.78 -2.20; C 0.69 -1.21 2.95; Si 2.30 -2.04 -1.24; C 2.34 1.30 2.09; C 0.79 -2.55 -2.22; H -3.23 1.12 -0.86; H -0.23 3.17 -1.56"}}}, "+2": {"mean_from_its_crystal_eV": {"r²SCAN": 2.86, "r²SCAN+rVV10": 2.73, "PBEsol": 2.59}, "mean_from_the_free_atom_eV": {"r²SCAN": 1.15, "r²SCAN+rVV10": 0.91, "PBEsol": 0.87, "HSE06": 1.31, "DD-PBE0": 1.31}, "r²SCAN_lowest_sites": {"cell 1": {"from_its_crystal_eV": 2.66, "charge_correction_in_that_eV": 1.14, "film's_bonds_changed": "none", "neighbours_Å": "H 1.88, H 1.97, H 2.06, H 2.19, H 2.26, C 2.27", "cell's_moment_μB": 0, "atoms_within_3.6_Å_of_the_guest_xyz": "H -0.55 -1.79 0.03; H 1.08 0.99 1.33; H -1.82 0.95 -0.08; H -0.49 0.51 -2.08; H 1.40 -1.68 0.59; C 0.50 0.97 -1.98; H 0.40 1.92 -1.45; H -1.09 -0.98 -2.15; H -1.28 0.01 2.38; Si 2.16 -0.03 -1.83; Si 2.47 1.56 0.80; Si -3.00 0.13 0.53; C 3.11 0.16 -0.18; Si -1.77 -2.67 -0.34; C 1.56 -1.85 -2.15; H 3.13 -0.73 0.46; Si 1.81 -2.68 -0.47; C -2.38 0.01 2.29; C -3.10 -1.41 -0.49; Si -0.29 -2.09 -2.73"}, "cell 2": {"from_its_crystal_eV": 2.93, "charge_correction_in_that_eV": 1.14, "film's_bonds_changed": "none", "neighbours_Å": "H 1.96, H 1.97, H 1.98, H 2.05, C 2.20", "cell's_moment_μB": 0, "atoms_within_3.6_Å_of_the_guest_xyz": "H -0.63 -0.58 1.76; H -0.76 1.75 -0.48; H 0.86 1.40 1.11; H 1.02 -1.70 -0.53; C 1.51 0.79 -1.39; C 1.18 -2.09 0.49; H -0.91 -1.88 -1.38; Si 2.28 1.32 0.53; Si -0.35 -2.11 1.67; Si 0.18 2.20 -1.64; C -0.82 -1.34 -2.34; Si 0.86 -0.55 -2.76; H -1.74 -0.76 -2.46; H -2.63 -1.69 0.75; H -2.66 1.55 1.16; H -0.05 0.27 3.31; C -2.13 -2.52 1.25; Si 3.10 -1.53 0.80"}, "cell 3": {"from_its_crystal_eV": 3.0, "charge_correction_in_that_eV": 1.14, "film's_bonds_changed": "none", "neighbours_Å": "H 1.93, H 1.98, C 2.26, C 2.41, Si 2.67", "cell's_moment_μB": 0, "atoms_within_3.6_Å_of_the_guest_xyz": "H 0.37 1.30 -1.38; H -1.32 -0.63 -1.33; C 2.11 -0.69 0.41; H -2.02 0.31 1.16; C -0.48 -2.28 0.60; H 0.02 -0.05 2.49; Si -0.89 -2.12 -1.22; Si 1.11 -1.87 1.55; H -1.37 -2.02 1.18; Si 2.23 -1.65 -1.19; H 1.19 2.04 2.02; C 0.70 -2.14 -2.17; C 0.64 -0.81 3.01; Si 3.00 1.02 0.55; Si 1.47 2.23 -2.03; H 0.49 -1.58 -3.08; C 2.22 1.69 2.11"}}}}, "doubts": ["Some of these results are doubtful; see the notes after them."], "notes_on_the_results": {"doubts": ["No lower charge than the stablest was tried.", "At charge +1 in cell 2, in r²SCAN, r²SCAN+rVV10, PBEsol, HSE06 and DD-PBE0, much of the spin lies in the film, away from the guest."]}, "run_times": ["the guest's starting places, by geometry alone, 3 runs: 19 to 28 s each on 4 vCPUs (AMD EPYC).", "relaxations with a learned potential, and not DFT, 18 runs (145 atoms): 3 to 24 s each on one shared H100.", "relaxations at each charge, in r²SCAN at the searches' cutoff, in our DFT code, 3 runs (145 atoms): 625 to 1,442 s each on 8 vCPUs (AMD EPYC).", "single points in r²SCAN, then r²SCAN+rVV10, then PBEsol, with the search for lower states, in our DFT code, 12 runs (144 to 145 atoms): 31 to 443 s each on 8 vCPUs (AMD EPYC, Intel Xeon).", "single points in HSE06, then DD-PBE0, with the search for lower states, in our DFT code, 3 runs (144 atoms): 13 to 19 s each on one H200.", "single points in HSE06, then DD-PBE0, with the search for lower states, in our DFT code, 7 runs (145 atoms): 152 to 892 s each on 16 vCPUs (AMD EPYC, Intel Xeon, Intel Xeon 6975P-C).", "single points in HSE06, then DD-PBE0, with the search for lower states, in our DFT code, 2 runs (145 atoms): 17 to 22 s each on one H100.", "relaxations of the film with the guest taken out, in r²SCAN at the searches' cutoff, in our DFT code, 3 runs (144 atoms): 147 to 210 s each on 4 vCPUs (AMD EPYC, Intel Xeon).", "single points in r²SCAN, with the search for lower states, in our DFT code, 2 runs (144 atoms): 83 to 111 s each on 8 vCPUs (AMD EPYC, Intel Xeon).", "the free atom in r²SCAN, in our DFT code (1 atoms): 39 s on 8 vCPUs (AMD EPYC).", "the free atom in r²SCAN+rVV10, in our DFT code (1 atoms): 51 s on 8 vCPUs (AMD EPYC).", "the free atom in PBEsol, in our DFT code (1 atoms): 7 s on 8 vCPUs (AMD EPYC).", "the free atom in HSE06, in our DFT code (1 atoms): 27 s on 8 vCPUs (AMD EPYC).", "the free atom in DD-PBE0, in our DFT code (1 atoms): 25 s on 8 vCPUs (AMD EPYC).", "the guest's own crystal, relaxed in r²SCAN, in our DFT code (2 atoms): 18 s on 8 vCPUs (AMD EPYC).", "the guest's own crystal, relaxed in r²SCAN+rVV10, in our DFT code (2 atoms): 13 s on 8 vCPUs (AMD EPYC).", "the guest's own crystal, relaxed in PBEsol, in our DFT code (2 atoms): 9 s on 8 vCPUs (AMD EPYC)."]}